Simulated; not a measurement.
{"formula": "CuZrVS4", "space_group": "Imma", "property": "band gap", "method": {"name": "HSE06, without phonons or spin–orbit coupling", "program": "dft", "known_error": "In our tests on 44 magnetic insulators of 3d metals, HSE06 missed the measured gap, mostly an edge of absorption, by 0.7 eV on average, and was usually too wide."}, "notes": ["HSE06 can open a false gap in a magnetic chalcogenide, pnictide or intermetallic compound of V, Cr, Fe, Co or Ni that is really a metal, or make a real gap far too wide: in one of our tests three times the measured one.", "The remaining notes are on the crystal's structure and ground state.", "Without a U, r²SCAN can turn an insulating sulfide or selenide with moments into a metal, as r²SCAN did GaV₄S₈ in our tests, though most such metals had no gap in HSE06 either.", "r²SCAN can give a metal moments that are too large, or that the real one lacks, and can choose the wrong order."], "values": {"band_gap_eV": 0.31, "gap_type": "direct", "valence_top_at": "Γ", "conduction_bottom_at": "Γ", "least_direct_gap_eV": 0.31}, "structure": {"cell": {"a": 7.256, "b": 7.287, "c": 9.975}, "sites": [["Cu", "4e", 0, 0.25, 0.633], ["Zr", "4a", 0, 0, 0], ["V", "4c", 0.25, 0.25, 0.25], ["S", "8h", 0, 0.0215, 0.2549], ["S", "8i", 0.2476, 0.25, 0.0042]], "relaxed_in": "r²SCAN", "starting_structure": "a calculated one from the Alexandria database"}, "ground_state": {"method": "r²SCAN", "program": "dft", "energy_above_hull_meV_per_atom": 8, "band_gap_eV": 0.0, "magnetic_order": "ferromagnetic"}, "notes_on_the_results": {"notes": ["Both edges belong to the majority spin."]}, "run_times": {"this_property": ["HSE06 single point with band energies, 3 runs (14 atoms, 4×4×4 k-mesh, spin-polarised): from 40 s (bands at 4 k-points) to 70 s (bands at 7 k-points) on 16 vCPUs (AMD EPYC), summing to 2.6 min.", "HSE06 single point with band energies (14 atoms, 4×4×4 k-mesh, bands at 7 k-points, spin-polarised): 46 s on 32 vCPUs (AMD EPYC).", "PBEsol+U single point, 6 runs (14 atoms, 2×2×2 k-mesh, spin-polarised): 10 to 17 s each on 4 vCPUs (AMD EPYC), summing to 78 s.", "PBEsol+U search for the lowest filling of the orbitals (14 atoms, 2×2×2 k-mesh, spin-polarised, light settings): 2.5 min on 4 vCPUs (AMD EPYC).", "Together these used 82 vCPU-minutes."]}}